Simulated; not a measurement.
{"formula": "Ac2BrF5", "space_group": "Immm", "property": "spin–orbit splittings at the band edges", "method": {"name": "r²SCAN with spin–orbit coupling", "program": "dft", "known_error": "In our tests on 11 semiconductors with no atom heavier than tellurium, r²SCAN's split-off energies were typically 5% under the measured ones (in Carrier and Wei, arXiv:cond-mat/0403409), while its gaps are usually too narrow, and its spin splittings have had only one test against measurement (Sakano et al., arXiv:1205.3005)."}, "notes": ["The bands, and so the gap, were made self-consistent with spin–orbit coupling, with no atom moved.", "The crystal has an inversion, which with time reversal keeps every level twofold, so no band's spins are split.", "The remaining notes are on the crystal's structure and ground state.", "The gap of a halide in r²SCAN is typically 25 to 35% too narrow, by our tests."], "structure": {"cell": {"a": 4.242, "b": 7.495, "c": 10.082}, "sites": [["Ac", "4i", 0, 0, 0.2664], ["Br", "2b", 0, 0.5, 0.5], ["F", "2c", 0.5, 0.5, 0], ["F", "8l", 0, 0.3202, 0.1883]], "relaxed_in": "r²SCAN", "starting_structure": "a calculated one from the Alexandria database"}, "values": {"r²SCAN_gap_without_the_coupling_eV": 6.04, "r²SCAN_gap_with_the_coupling_eV": 5.98, "valence_top_at": "Γ", "conduction_bottom_at": "Γ", "valence_spin_splitting_meV": 0, "valence_spin_splitting_coefficient_α_eV_Å": 0, "conduction_spin_splitting_meV": 0, "conduction_spin_splitting_coefficient_α_eV_Å": 0}, "ground_state": {"method": "r²SCAN", "program": "dft", "energy_above_hull_meV_per_atom": 41, "magnetic_order": "none"}, "notes_on_the_results": {"notes": ["Without the coupling, neither edge is a threefold level that lies clear of the other bands, so no split-off energy is given."]}, "run_times": {"this_property": ["r²SCAN+SOC single point with band energies (8 atoms, 72 k-points, with a search for the band edges over many further k-points): 74 s on 16 vCPUs (Intel Xeon)."]}}